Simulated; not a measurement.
{"formula": "Co(C4H6N8)(N3)2", "space_group": "P-1", "property": "effective masses", "method": {"name": "r²SCAN+rVV10 without spin–orbit coupling or phonons, as the bare bands' conductivity masses, averaged over each edge's carriers at 300 K", "program": "The DFT code and BoltzTraP2 26.3.1", "known_error": "We have no test on magnets or on bands as narrow as its electrons' and holes', whose masses depend strongly on the functional, and whose real carriers often hop as small polarons."}, "notes": ["A carrier's mass is the harmonic mean over directions.", "The distance to the next band is the least at one k-point, among the states within 0.1 eV of the edge.", "The moments are held in their order, which a real crystal may have lost at 300 K. Another order, even of nearly the same energy, can halve or double a heavy mass.", "Values are capped at 50 mₑ. A heavier mass is only rough, and the interpolation's noise can make it far too light.", "The remaining notes are on the crystal's structure and ground state.", "r²SCAN makes azides too stable beside N₂. So an azide can seem stable though the real one would release energy by giving off N₂.", "Without a U, the gap in r²SCAN+rVV10 of a compound with moments on an open d shell can be several times too narrow.", "r²SCAN+rVV10 can choose the wrong magnetic order, or give one to a crystal that really has none."], "caution": "Some of these results are doubtful; see the notes after them.", "values": {"electron_mass_mₑ": 38, "electron_masses_by_direction_mₑ": {"at 6° from a": 19, "at 9° from [011]": "over 50", "at 23° from [01−1]": "over 50"}, "electron_mass_within_layers_mₑ": 29, "electron_density_of_states_mass_mₑ": 17, "effective_density_of_conduction_states_at_300_K_per_cm3": 1.8e+21, "distance_to_the_next_conduction_band_of_its_spin_eV": 1.07, "hole_mass_mₑ": 3.3, "hole_masses_by_direction_mₑ": {"along a": 1.1, "at 7° from b": "over 50", "normal to the ab plane": "over 50"}, "hole_mass_within_layers_mₑ": 2.2, "hole_density_of_states_mass_mₑ": 8.4, "effective_density_of_valence_states_at_300_K_per_cm3": 6.1e+20, "distance_to_the_next_valence_band_of_its_spin_eV": 0.14}, "structure": {"cell": {"a": 5.238, "b": 5.933, "c": 8.521, "alpha": 70.73, "beta": 89.6, "gamma": 83.48}, "sites": [["Co", "1a", 0, 0, 0], ["C", "2i", 0.069, 0.3762, 0.5089], ["C", "2i", 0.0856, 0.2375, 0.2589], ["N", "2i", 0.0323, 0.7094, 0.6165], ["N", "2i", 0.0853, 0.8356, 0.8206], ["N", "2i", 0.2704, 0.2469, 0.8979], ["N", "2i", 0.2805, 0.7467, 0.6204], ["N", "2i", 0.292, 0.7667, 0.1642], ["N", "2i", 0.3096, 0.8221, 0.7439], ["N", "2i", 0.4892, 0.2354, 0.8692], ["H", "2i", 0.0376, 0.2512, 0.6314], ["H", "2i", 0.2742, 0.3823, 0.4891], ["H", "2i", 0.2866, 0.2457, 0.2315]], "relaxed_in": "r²SCAN+rVV10", "starting_structure": "a measured one from the Crystallography Open Database"}, "ground_state": {"method": "r²SCAN+rVV10", "program": "dft", "energy_above_hull_meV_per_atom": 369, "magnetic_order": "antiferromagnetic"}, "notes_on_the_results": {"notes": ["Electrons: 19.2 mₑ at 6° from a, 57 at 9° from [011] and 120 at 23° from [01−1], with a harmonic mean of 38.5. Within the layers the mass runs from 19.2 mₑ at 5° from a to 57 at 9° from [011], with a harmonic mean of 28.8, or 27.8 with the heavier counted as 50. Their density-of-states mass, with all bands and valleys, is 17.1 mₑ. At the edge's own wavevector, the next band of its spin lies 1.11 eV higher. Among the states within 0.1 eV of the edge, that vertical distance falls to about 1.07 eV.", "Holes: 1.12 mₑ along a, 88 at 7° from b and 600 normal to the ab plane, with a harmonic mean of 3.30. Within the layers the mass runs from 1.12 mₑ along a to 150 at 4° from [011], with a harmonic mean of 2.21, or 2.18 with the heavier counted as 50. Their density-of-states mass, with all bands and valleys, is 8.37 mₑ. At the edge's own wavevector, the next band of its spin lies 0.23 eV lower. Among the states within 0.1 eV of the edge, that vertical distance falls to about 0.14 eV.", "The gap of these bands, 1.29 eV, is well under HSE06's, 3.50, but HSE06 can overstate the gaps of such compounds, so either may be the nearer.", "The magnetic cell is twice as large as the crystal's primitive cell. That folds the bands, so the next band can be the same one, brought from another wavevector.", "The remaining notes are on the crystal's structure and ground state.", "Its volume ends 6% smaller than in the measured structure from which it began. The calculation leaves out thermal and zero-point expansion."]}, "run_times": {"this_property": ["r²SCAN+rVV10 single point with band energies, 6 runs (50 atoms, 80 k-points, spin-polarised): from 45 s (bands at 1 k-point) to 3.0 min (bands at 309 k-points) on 16 vCPUs (AMD EPYC), summing to 13 min.", "BoltzTraP2, band interpolation and Boltzmann transport (50 atoms, 8 bands, 598 irreducible k-points): 6 s on 4 vCPUs (Intel Xeon).", "Together these used 3.3 vCPU-hours."]}}